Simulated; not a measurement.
{"material": "amorphous Zn₀.₆Ba₀.₄O₁ on GaN", "family": "amorphous insulators on GaN and silicon carbide", "design": {"channel": "GaN", "host": "Zn", "guest": "Ba", "share": 0.4, "nitrogen": 0}, "what": "one periodic stack of amorphous Zn₀.₆Ba₀.₄O₁ and GaN(0001), with two interfaces", "formula": "Ba24Ga120Zn36H18N120O69", "method": "Quenched from the melt with the learned potential PET-MAD, and partly relaxed in r²SCAN with the channel's inner planes held. The barriers use this stack's line-up, HSE06 edges for the channel, and dielectric-dependent PBE0 edges for the vibrating glass. The channel is two mirrored halves, whose backs are capped with hydrogen and face each other across a gap.", "check_against_measurements": {"summary": "Barriers for holes were compared with 18 photoemission values from three groups, mostly of simple oxides on GaN. A change of insulator within one group's values was 0.63 eV off, against 1.03 eV for predicting no change, but among the metal oxides alone it was hardly better than predicting no change. Barriers for electrons failed the same check (1.6 eV off, no better than no change), and oxynitrides, the interface's own dipole and the other properties are unchecked.", "properties": {"barrier for holes": {"bar": "missed, with an error in a change of 0.63 eV, where 0.5 was allowed and predicting no change gives 1.03", "least_change_taken_as_resolved": "0.65 eV"}}, "failed": {"barrier for electrons": "an error in a change of 1.63 eV, against a bar of 0.50 and 1.60 for predicting no change"}}, "known_limit": "Against 12 measured cases on GaN and SiC, ten of this method's conduction edges were within about 0.8 eV, as often high as low. MgO's was about 3 eV too low, and that of an oxide of Al and Ti 1.5 eV too high. So a change in the barrier for electrons between insulators was no better than predicting none.", "caveats": ["By our own rule, a cell is partly crystallised if its cations' strongest Bragg peak is over half a perfect crystal's. Glassy ones have 0.15 to 0.4 of it, and some lie between.", "The hybrid's gaps of these glasses can miss those of real films by about 2 eV either way. Silica's is 9.9 eV against a measured 8.9 (Afanas'ev and Stesmans, 2000), and MgO's barriers on GaN are 2.3 eV for holes and 0.1 for electrons, against a measured 1.2 and 2.8 (Supardan and colleagues, 2019)."], "against_photoemission": "This very pair wasn't compared. In the check's ZnO on GaN, the barrier for holes is 0.71 eV below one group's measured value. This design may miss by another amount.", "quench_ps": 13.8, "partly_crystallised": false, "strongest_bragg_peak_of_the_cations": 0.158, "barriers_ev": {"electrons": 0.504, "holes": 0.341}, "r2scan_gap_at_one_k_point_ev": 1.816, "largest_force_left_ev_angstrom": 0.076, "structure_from_learned_potential": {"lattice_angstrom": [[9.567, 5.524, 0.0], [-9.567, 5.524, 0.0], [0.0, 0.0, 52.749]], "sites_fractional": [["Ga", 0.9984, 0.5031, 0.5321], ["Ga", 0.1646, 0.8332, 0.5318], ["Ga", 0.9994, 0.9998, 0.5324], ["Ga", 0.1643, 0.3289, 0.5308], ["Ga", 0.3349, 0.6692, 0.5303], ["Ga", 0.3315, 0.1666, 0.5311], ["Ga", 0.4993, 0.499, 0.5248], ["Ga", 0.6662, 0.8376, 0.535], ["Ga", 0.4942, 0.0015, 0.5323], ["Ga", 0.6704, 0.3363, 0.5344], ["Ga", 0.8353, 0.6693, 0.5334], ["Ga", 0.8309, 0.1641, 0.5328], ["N", 0.1659, 0.6662, 0.5193], ["N", 0.33, 0.0002, 0.5192], ["N", 0.1643, 0.165, 0.5189], ["N", 0.3321, 0.4991, 0.5189], ["N", 0.5017, 0.8369, 0.5201], ["N", 0.5046, 0.3342, 0.5196], ["N", 0.6666, 0.6699, 0.5211], ["N", 0.8319, 0.9986, 0.5204], ["N", 0.6644, 0.1685, 0.5208], ["N", 0.8321, 0.5023, 0.5204], ["N", 0.9976, 0.8329, 0.5198], ["N", 0.9973, 0.3333, 0.5202], ["Ga", 0.1659, 0.6666, 0.4826], ["Ga", 0.3329, 0.9994, 0.4826], ["Ga", 0.1659, 0.1658, 0.4824], ["Ga", 0.3313, 0.4997, 0.4815], ["Ga", 0.5013, 0.8346, 0.4831], ["Ga", 0.5011, 0.3313, 0.4821], ["Ga", 0.6694, 0.67, 0.4827], ["Ga", 0.8333, 0.0, 0.4833], ["Ga", 0.6665, 0.167, 0.4834], ["Ga", 0.8329, 0.5002, 0.4832], ["Ga", 0.0, 0.8336, 0.483], ["Ga", 0.9989, 0.3331, 0.483], ["N", 0.0, 0.5, 0.4705], ["N", 0.1667, 0.8333, 0.4705], ["N", 0.0, 0.0, 0.4705], ["N", 0.1667, 0.3333, 0.4705], ["N", 0.3333, 0.6667, 0.4705], ["N", 0.3333, 0.1667, 0.4705], ["N", 0.5, 0.5, 0.4705], ["N", 0.6667, 0.8333, 0.4705], ["N", 0.5, 0.0, 0.4705], ["N", 0.6667, 0.3333, 0.4705], ["N", 0.8333, 0.6667, 0.4705], ["N", 0.8333, 0.1667, 0.4705], ["Ga", 0.0, 0.5, 0.4334], ["Ga", 0.1667, 0.8333, 0.4334], ["Ga", 0.0, 0.0, 0.4334], ["Ga", 0.1667, 0.3333, 0.4334], ["Ga", 0.3333, 0.6667, 0.4334], ["Ga", 0.3333, 0.1667, 0.4334], ["Ga", 0.5, 0.5, 0.4334], ["Ga", 0.6667, 0.8333, 0.4334], ["Ga", 0.5, 0.0, 0.4334], ["Ga", 0.6667, 0.3333, 0.4334], ["Ga", 0.8333, 0.6667, 0.4334], ["Ga", 0.8333, 0.1667, 0.4334], ["N", 0.1667, 0.6667, 0.4213], ["N", 0.3333, 1.0, 0.4213], ["N", 0.1667, 0.1667, 0.4213], ["N", 0.3333, 0.5, 0.4213], ["N", 0.5, 0.8333, 0.4213], ["N", 0.5, 0.3333, 0.4213], ["N", 0.6667, 0.6667, 0.4213], ["N", 0.8333, 1.0, 0.4213], ["N", 0.6667, 0.1667, 0.4213], ["N", 0.8333, 0.5, 0.4213], ["N", 0.0, 0.8333, 0.4213], ["N", 1.0, 0.3333, 0.4213], ["Ga", 0.1667, 0.6667, 0.3842], ["Ga", 0.3333, 1.0, 0.3842], ["Ga", 0.1667, 0.1667, 0.3842], ["Ga", 0.3333, 0.5, 0.3842], ["Ga", 0.5, 0.8333, 0.3842], ["Ga", 0.5, 0.3333, 0.3842], ["Ga", 0.6667, 0.6667, 0.3842], ["Ga", 0.8333, 1.0, 0.3842], ["Ga", 0.6667, 0.1667, 0.3842], ["Ga", 0.8333, 0.5, 0.3842], ["Ga", 0.0, 0.8333, 0.3842], ["Ga", 1.0, 0.3333, 0.3842], ["N", 0.0, 0.5, 0.3721], ["N", 0.1667, 0.8333, 0.3721], ["N", 0.0, 0.0, 0.3721], ["N", 0.1667, 0.3333, 0.3721], ["N", 0.3333, 0.6667, 0.3721], ["N", 0.3333, 0.1667, 0.3721], ["N", 0.5, 0.5, 0.3721], ["N", 0.6667, 0.8333, 0.3721], ["N", 0.5, 0.0, 0.3721], ["N", 0.6667, 0.3333, 0.3721], ["N", 0.8333, 0.6667, 0.3721], ["N", 0.8333, 0.1667, 0.3721], ["Ga", 0.0, 0.5, 0.335], ["Ga", 0.1667, 0.8333, 0.335], ["Ga", 0.0, 0.0, 0.335], ["Ga", 0.1667, 0.3333, 0.335], ["Ga", 0.3333, 0.6667, 0.335], ["Ga", 0.3333, 0.1667, 0.335], ["Ga", 0.5, 0.5, 0.335], ["Ga", 0.6667, 0.8333, 0.335], ["Ga", 0.5, 0.0, 0.335], ["Ga", 0.6667, 0.3333, 0.335], ["Ga", 0.8333, 0.6667, 0.335], ["Ga", 0.8333, 0.1667, 0.335], ["N", 0.1667, 0.6667, 0.3228], ["N", 0.3333, 1.0, 0.3228], ["N", 0.1667, 0.1667, 0.3228], ["N", 0.3333, 0.5, 0.3228], ["N", 0.5, 0.8333, 0.3228], ["N", 0.5, 0.3333, 0.3228], ["N", 0.6667, 0.6667, 0.3228], ["N", 0.8333, 1.0, 0.3228], ["N", 0.6667, 0.1667, 0.3228], ["N", 0.8333, 0.5, 0.3228], ["N", 0.0, 0.8333, 0.3228], ["N", 1.0, 0.3333, 0.3228], ["H", 0.3333, 1.0, 0.3035], ["H", 0.1667, 0.1667, 0.3035], ["H", 0.3333, 0.5, 0.3035], ["H", 0.5, 0.8333, 0.3035], ["H", 0.6667, 0.6667, 0.3035], ["H", 0.6667, 0.1667, 0.3035], ["H", 0.8333, 0.5, 0.3035], ["H", 0.0, 0.8333, 0.3035], ["H", 1.0, 0.3333, 0.3035], ["Ga", 0.0032, 0.5063, 0.9981], ["Ga", 0.1696, 0.8401, 0.9998], ["Ga", 0.9963, 0.9967, 0.9978], ["Ga", 0.1659, 0.328, 0.0078], ["Ga", 0.3301, 0.6596, 0.9993], ["Ga", 0.3378, 0.1771, 0.9999], ["Ga", 0.5004, 0.4996, 0.0089], ["Ga", 0.6585, 0.8283, 0.997], ["Ga", 0.5007, 0.0008, 0.9994], ["Ga", 0.6695, 0.3304, 0.9995], ["Ga", 0.8339, 0.6648, 0.999], ["Ga", 0.8331, 0.1662, 0.9973], ["N", 0.1691, 0.6704, 0.0115], ["N", 0.3376, 0.0086, 0.0119], ["N", 0.1624, 0.16, 0.0132], ["N", 0.3316, 0.4958, 0.0146], ["N", 0.4957, 0.8299, 0.0114], ["N", 0.5065, 0.3354, 0.0134], ["N", 0.6672, 0.6688, 0.0121], ["N", 0.8286, 0.996, 0.0101], ["N", 0.6687, 0.1651, 0.012], ["N", 0.8343, 0.4983, 0.012], ["N", 0.9981, 0.833, 0.0117], ["N", 0.0009, 0.3352, 0.0113], ["Ga", 0.1667, 0.6673, 0.0486], ["Ga", 0.3343, 0.0005, 0.0488], ["Ga", 0.1657, 0.1628, 0.0502], ["Ga", 0.3327, 0.5014, 0.0516], ["Ga", 0.5001, 0.8334, 0.0485], ["Ga", 0.5011, 0.3308, 0.0505], ["Ga", 0.6705, 0.6708, 0.0497], ["Ga", 0.8328, 0.9997, 0.0478], ["Ga", 0.6669, 0.166, 0.0488], ["Ga", 0.8335, 0.4999, 0.0487], ["Ga", 0.0001, 0.8336, 0.0486], ["Ga", 0.9968, 0.3335, 0.0493], ["N", 0.0, 0.5, 0.0614], ["N", 0.1667, 0.8333, 0.0614], ["N", 0.0, 0.0, 0.0614], ["N", 0.1667, 0.3333, 0.0614], ["N", 0.3333, 0.6667, 0.0614], ["N", 0.3333, 0.1667, 0.0614], ["N", 0.5, 0.5, 0.0614], ["N", 0.6667, 0.8333, 0.0614], ["N", 0.5, 0.0, 0.0614], ["N", 0.6667, 0.3333, 0.0614], ["N", 0.8333, 0.6667, 0.0614], ["N", 0.8333, 0.1667, 0.0614], ["Ga", 0.0, 0.5, 0.0985], ["Ga", 0.1667, 0.8333, 0.0985], ["Ga", 0.0, 0.0, 0.0985], ["Ga", 0.1667, 0.3333, 0.0985], ["Ga", 0.3333, 0.6667, 0.0985], ["Ga", 0.3333, 0.1667, 0.0985], ["Ga", 0.5, 0.5, 0.0985], ["Ga", 0.6667, 0.8333, 0.0985], ["Ga", 0.5, 0.0, 0.0985], ["Ga", 0.6667, 0.3333, 0.0985], ["Ga", 0.8333, 0.6667, 0.0985], ["Ga", 0.8333, 0.1667, 0.0985], ["N", 0.1667, 0.6667, 0.1106], ["N", 0.3333, 1.0, 0.1106], ["N", 0.1667, 0.1667, 0.1106], ["N", 0.3333, 0.5, 0.1106], ["N", 0.5, 0.8333, 0.1106], ["N", 0.5, 0.3333, 0.1106], ["N", 0.6667, 0.6667, 0.1106], ["N", 0.8333, 1.0, 0.1106], ["N", 0.6667, 0.1667, 0.1106], ["N", 0.8333, 0.5, 0.1106], ["N", 0.0, 0.8333, 0.1106], ["N", 1.0, 0.3333, 0.1106], ["Ga", 0.1667, 0.6667, 0.1477], ["Ga", 0.3333, 1.0, 0.1477], ["Ga", 0.1667, 0.1667, 0.1477], ["Ga", 0.3333, 0.5, 0.1477], ["Ga", 0.5, 0.8333, 0.1477], ["Ga", 0.5, 0.3333, 0.1477], ["Ga", 0.6667, 0.6667, 0.1477], ["Ga", 0.8333, 1.0, 0.1477], ["Ga", 0.6667, 0.1667, 0.1477], ["Ga", 0.8333, 0.5, 0.1477], ["Ga", 0.0, 0.8333, 0.1477], ["Ga", 1.0, 0.3333, 0.1477], ["N", 0.0, 0.5, 0.1598], ["N", 0.1667, 0.8333, 0.1598], ["N", 0.0, 0.0, 0.1598], ["N", 0.1667, 0.3333, 0.1598], ["N", 0.3333, 0.6667, 0.1598], ["N", 0.3333, 0.1667, 0.1598], ["N", 0.5, 0.5, 0.1598], ["N", 0.6667, 0.8333, 0.1598], ["N", 0.5, 0.0, 0.1598], ["N", 0.6667, 0.3333, 0.1598], ["N", 0.8333, 0.6667, 0.1598], ["N", 0.8333, 0.1667, 0.1598], ["Ga", 0.0, 0.5, 0.1969], ["Ga", 0.1667, 0.8333, 0.1969], ["Ga", 0.0, 0.0, 0.1969], ["Ga", 0.1667, 0.3333, 0.1969], ["Ga", 0.3333, 0.6667, 0.1969], ["Ga", 0.3333, 0.1667, 0.1969], ["Ga", 0.5, 0.5, 0.1969], ["Ga", 0.6667, 0.8333, 0.1969], ["Ga", 0.5, 0.0, 0.1969], ["Ga", 0.6667, 0.3333, 0.1969], ["Ga", 0.8333, 0.6667, 0.1969], ["Ga", 0.8333, 0.1667, 0.1969], ["N", 0.1667, 0.6667, 0.2091], ["N", 0.3333, 1.0, 0.2091], ["N", 0.1667, 0.1667, 0.2091], ["N", 0.3333, 0.5, 0.2091], ["N", 0.5, 0.8333, 0.2091], ["N", 0.5, 0.3333, 0.2091], ["N", 0.6667, 0.6667, 0.2091], ["N", 0.8333, 1.0, 0.2091], ["N", 0.6667, 0.1667, 0.2091], ["N", 0.8333, 0.5, 0.2091], ["N", 0.0, 0.8333, 0.2091], ["N", 1.0, 0.3333, 0.2091], ["H", 0.3333, 1.0, 0.2284], ["H", 0.1667, 0.1667, 0.2284], ["H", 0.3333, 0.5, 0.2284], ["H", 0.5, 0.8333, 0.2284], ["H", 0.6667, 0.6667, 0.2284], ["H", 0.6667, 0.1667, 0.2284], ["H", 0.8333, 0.5, 0.2284], ["H", 0.0, 0.8333, 0.2284], ["H", 1.0, 0.3333, 0.2284], ["O", 0.3947, 0.5287, 0.6495], ["O", 0.4501, 0.8412, 0.6664], ["Ba", 0.4708, 0.2137, 0.6011], ["Zn", 0.0233, 0.9441, 0.7816], ["Ba", 0.4245, 0.9724, 0.8867], ["Ba", 0.8338, 0.3617, 0.8866], ["O", 0.5524, 0.5359, 0.8493], ["O", 0.229, 0.831, 0.7246], ["O", 0.3725, 0.0463, 0.639], ["O", 0.9248, 0.3316, 0.6163], ["Ba", 0.6818, 0.8613, 0.7096], ["Zn", 0.6422, 0.9198, 0.6521], ["O", 0.616, 0.296, 0.6973], ["Ba", 0.8128, 0.9864, 0.9333], ["Zn", 0.1827, 0.0177, 0.6344], ["O", 0.3552, 0.8002, 0.9234], ["Ba", 0.3232, 0.5054, 0.8737], ["Zn", 0.0305, 0.2024, 0.8761], ["O", 0.954, 0.9099, 0.7151], ["Ba", 0.1292, 0.3908, 0.9417], ["Zn", 0.5754, 0.9476, 0.7906], ["Zn", 0.1612, 0.4894, 0.5737], ["Zn", 0.4151, 0.905, 0.6316], ["O", 0.6659, 0.1403, 0.7947], ["O", 0.2066, 0.2737, 0.7071], ["Zn", 0.0378, 0.7963, 0.7279], ["O", 0.4325, 0.3218, 0.7983], ["O", 0.8754, 0.522, 0.6586], ["O", 0.2303, 0.0622, 0.778], ["Ba", 0.0364, 0.608, 0.6185], ["Ba", 0.7322, 0.2468, 0.6466], ["Zn", 0.0153, 0.841, 0.5829], ["O", 0.3473, 0.9136, 0.8344], ["Zn", 0.7993, 0.6117, 0.7693], ["O", 0.611, 0.4921, 0.6166], ["Zn", 0.851, 0.3241, 0.583], ["Zn", 0.3366, 0.6465, 0.6654], ["Ba", 0.7682, 0.8191, 0.8392], ["Zn", 0.8529, 0.5106, 0.8173], ["Zn", 0.6325, 0.9998, 0.5812], ["O", 0.1586, 0.8214, 0.5664], ["Ba", 0.2612, 0.1212, 0.8316], ["O", 0.5751, 0.8088, 0.812], ["Ba", 0.4911, 0.6589, 0.6016], ["O", 0.0123, 0.0181, 0.9631], ["O", 0.9743, 0.7728, 0.7647], ["Zn", 0.3382, 0.9323, 0.9444], ["O", 0.5684, 0.8608, 0.8679], ["O", 0.3378, 0.2459, 0.9682], ["O", 0.801, 0.1723, 0.8508], ["O", 0.9819, 0.0083, 0.8106], ["O", 0.6941, 0.3753, 0.8386], ["Zn", 0.5783, 0.4626, 0.8166], ["O", 0.8392, 0.6824, 0.5685], ["Zn", 0.0061, 0.5485, 0.6864], ["Zn", 0.7334, 0.0326, 0.8777], ["Ba", 0.5088, 0.1683, 0.7633], ["O", 0.0144, 0.0035, 0.5672], ["Zn", 0.7184, 0.5288, 0.5876], ["O", 0.6571, 0.3194, 0.9644], ["Zn", 0.4576, 0.7723, 0.9489], ["O", 0.1549, 0.524, 0.6785], ["Ba", 0.0058, 0.2686, 0.8124], ["O", 0.7599, 0.6097, 0.8052], ["O", 0.63, 0.7964, 0.9625], ["O", 0.3415, 0.1971, 0.5646], ["O", 0.0065, 0.5149, 0.9636], ["O", 0.18, 0.8811, 0.9661], ["Ba", 0.4684, 0.4429, 0.7135], ["O", 0.1413, 0.0386, 0.6701], ["O", 0.4413, 0.6633, 0.7307], ["Zn", 0.0945, 0.0822, 0.7038], ["O", 0.3304, 0.6023, 0.967], ["O", 0.7045, 0.7981, 0.6398], ["O", 0.3551, 0.3878, 0.9123], ["O", 0.8963, 0.0155, 0.8856], ["Ba", 0.4443, 0.607, 0.7782], ["Zn", 0.5507, 0.3803, 0.8624], ["Zn", 0.7878, 0.433, 0.7275], ["O", 0.9997, 0.5, 0.5677], ["Zn", 0.5935, 0.5905, 0.6478], ["O", 0.6912, 0.3556, 0.57], ["O", 0.4093, 0.8303, 0.7727], ["O", 0.6834, 0.1188, 0.9104], ["Zn", 0.3345, 0.2152, 0.9049], ["O", 0.3299, 0.6569, 0.5651], ["Zn", 0.1993, 0.0765, 0.9528], ["Ba", 0.1309, 0.4315, 0.7286], ["O", 0.6196, 0.0036, 0.6187], ["O", 0.8169, 0.6453, 0.965], ["Zn", 0.707, 0.1671, 0.7061], ["Zn", 0.2576, 0.2429, 0.7773], ["Zn", 0.3156, 0.8181, 0.5802], ["O", 0.4715, 0.9954, 0.5674], ["Zn", 0.4831, 0.8627, 0.8367], ["O", 0.6523, 0.6009, 0.683], ["Ba", 0.3675, 0.0092, 0.6886], ["Zn", 0.7297, 0.4806, 0.6827], ["Zn", 0.8294, 0.4744, 0.951], ["O", 0.5089, 0.9996, 0.9643], ["O", 0.264, 0.0374, 0.9212], ["O", 0.0181, 0.5226, 0.8111], ["Zn", 0.1788, 0.1776, 0.5804], ["O", 0.0242, 0.8453, 0.6196], ["O", 0.7469, 0.0722, 0.6767], ["O", 0.7978, 0.518, 0.9175], ["O", 0.1657, 0.2762, 0.8497], ["Ba", 0.9129, 0.7958, 0.6662], ["O", 0.1733, 0.3343, 0.5658], ["O", 0.0589, 0.362, 0.8963], ["Zn", 0.3935, 0.8208, 0.7353], ["O", 0.8735, 0.3282, 0.7188], ["O", 0.2064, 0.3747, 0.773], ["O", 0.3023, 0.7366, 0.6135], ["Ba", 0.1638, 0.3034, 0.6551], ["O", 0.5624, 0.0118, 0.7257], ["O", 0.916, 0.6113, 0.7095], ["O", 0.4328, 0.2075, 0.8753], ["O", 0.8127, 0.1506, 0.5678], ["O", 0.6684, 0.4565, 0.7506], ["O", 0.1751, 0.1685, 0.6163], ["Ba", 0.1851, 0.7763, 0.7938], ["Zn", 0.6677, 0.1632, 0.9465], ["Ba", 0.0007, 0.7624, 0.9308], ["O", 0.6601, 0.8452, 0.5698], ["Ba", 0.5566, 0.4841, 0.9441], ["O", 0.8401, 0.1821, 0.9629], ["Zn", 0.6888, 0.205, 0.828], ["Ba", 0.8822, 0.015, 0.6063]]}, "structure_after_r2scan": {"lattice_angstrom": [[9.567, 5.524, 0.0], [-9.567, 5.524, 0.0], [0.0, 0.0, 52.749]], "sites_fractional": [["Ga", 0.0008, 0.504, 0.5322], ["Ga", 0.1669, 0.834, 0.5318], ["Ga", 0.0017, 0.0017, 0.5325], ["Ga", 0.1648, 0.3298, 0.5312], ["Ga", 0.337, 0.6692, 0.5305], ["Ga", 0.3338, 0.1686, 0.5317], ["Ga", 0.5, 0.4992, 0.5253], ["Ga", 0.6673, 0.8386, 0.5353], ["Ga", 0.4967, 0.0026, 0.5323], ["Ga", 0.6727, 0.3379, 0.534], ["Ga", 0.8367, 0.6699, 0.5334], ["Ga", 0.8326, 0.1657, 0.5333], ["N", 0.1684, 0.6675, 0.5193], ["N", 0.3322, 0.002, 0.5194], ["N", 0.1668, 0.1668, 0.519], ["N", 0.3327, 0.4989, 0.5189], ["N", 0.5033, 0.8377, 0.5201], ["N", 0.5061, 0.3351, 0.5195], ["N", 0.6676, 0.6706, 0.5212], ["N", 0.8335, 1.0, 0.5206], ["N", 0.6664, 0.1694, 0.5207], ["N", 0.8346, 0.5037, 0.5202], ["N", 0.9998, 0.8342, 0.5199], ["N", 0.9983, 0.3337, 0.5201], ["Ga", 0.1662, 0.6668, 0.4827], ["Ga", 0.3332, 0.9998, 0.4828], ["Ga", 0.1662, 0.1661, 0.4826], ["Ga", 0.3314, 0.4996, 0.4818], ["Ga", 0.5015, 0.8348, 0.4832], ["Ga", 0.5012, 0.3315, 0.4822], ["Ga", 0.6694, 0.6702, 0.4829], ["Ga", 0.8335, 0.0003, 0.4836], ["Ga", 0.6668, 0.1671, 0.4835], ["Ga", 0.8334, 0.5004, 0.4832], ["Ga", 0.0003, 0.8338, 0.4831], ["Ga", 0.9989, 0.333, 0.4832], ["N", 0.0, 0.5, 0.4705], ["N", 0.1667, 0.8333, 0.4705], ["N", 0.0, 0.0, 0.4705], ["N", 0.1667, 0.3333, 0.4705], ["N", 0.3333, 0.6667, 0.4705], ["N", 0.3333, 0.1667, 0.4705], ["N", 0.5, 0.5, 0.4705], ["N", 0.6667, 0.8333, 0.4705], ["N", 0.5, 0.0, 0.4705], ["N", 0.6667, 0.3333, 0.4705], ["N", 0.8333, 0.6667, 0.4705], ["N", 0.8333, 0.1667, 0.4705], ["Ga", 0.0, 0.5, 0.4334], ["Ga", 0.1667, 0.8333, 0.4334], ["Ga", 0.0, 0.0, 0.4334], ["Ga", 0.1667, 0.3333, 0.4334], ["Ga", 0.3333, 0.6667, 0.4334], ["Ga", 0.3333, 0.1667, 0.4334], ["Ga", 0.5, 0.5, 0.4334], ["Ga", 0.6667, 0.8333, 0.4334], ["Ga", 0.5, 0.0, 0.4334], ["Ga", 0.6667, 0.3333, 0.4334], ["Ga", 0.8333, 0.6667, 0.4334], ["Ga", 0.8333, 0.1667, 0.4334], ["N", 0.1667, 0.6667, 0.4213], ["N", 0.3333, 1.0, 0.4213], ["N", 0.1667, 0.1667, 0.4213], ["N", 0.3333, 0.5, 0.4213], ["N", 0.5, 0.8333, 0.4213], ["N", 0.5, 0.3333, 0.4213], ["N", 0.6667, 0.6667, 0.4213], ["N", 0.8333, 1.0, 0.4213], ["N", 0.6667, 0.1667, 0.4213], ["N", 0.8333, 0.5, 0.4213], ["N", 0.0, 0.8333, 0.4213], ["N", 1.0, 0.3333, 0.4213], ["Ga", 0.1667, 0.6667, 0.3842], ["Ga", 0.3333, 1.0, 0.3842], ["Ga", 0.1667, 0.1667, 0.3842], ["Ga", 0.3333, 0.5, 0.3842], ["Ga", 0.5, 0.8333, 0.3842], ["Ga", 0.5, 0.3333, 0.3842], ["Ga", 0.6667, 0.6667, 0.3842], ["Ga", 0.8333, 1.0, 0.3842], ["Ga", 0.6667, 0.1667, 0.3842], ["Ga", 0.8333, 0.5, 0.3842], ["Ga", 0.0, 0.8333, 0.3842], ["Ga", 1.0, 0.3333, 0.3842], ["N", 0.0, 0.5, 0.3721], ["N", 0.1667, 0.8333, 0.3721], ["N", 0.0, 0.0, 0.3721], ["N", 0.1667, 0.3333, 0.3721], ["N", 0.3333, 0.6667, 0.3721], ["N", 0.3333, 0.1667, 0.3721], ["N", 0.5, 0.5, 0.3721], ["N", 0.6667, 0.8333, 0.3721], ["N", 0.5, 0.0, 0.3721], ["N", 0.6667, 0.3333, 0.3721], ["N", 0.8333, 0.6667, 0.3721], ["N", 0.8333, 0.1667, 0.3721], ["Ga", 0.0, 0.5, 0.335], ["Ga", 0.1667, 0.8333, 0.335], ["Ga", 0.0, 0.0, 0.335], ["Ga", 0.1667, 0.3333, 0.335], ["Ga", 0.3333, 0.6667, 0.335], ["Ga", 0.3333, 0.1667, 0.335], ["Ga", 0.5, 0.5, 0.335], ["Ga", 0.6667, 0.8333, 0.335], ["Ga", 0.5, 0.0, 0.335], ["Ga", 0.6667, 0.3333, 0.335], ["Ga", 0.8333, 0.6667, 0.335], ["Ga", 0.8333, 0.1667, 0.335], ["N", 0.1667, 0.6667, 0.3228], ["N", 0.3333, 1.0, 0.3228], ["N", 0.1667, 0.1667, 0.3228], ["N", 0.3333, 0.5, 0.3228], ["N", 0.5, 0.8333, 0.3228], ["N", 0.5, 0.3333, 0.3228], ["N", 0.6667, 0.6667, 0.3228], ["N", 0.8333, 1.0, 0.3228], ["N", 0.6667, 0.1667, 0.3228], ["N", 0.8333, 0.5, 0.3228], ["N", 0.0, 0.8333, 0.3228], ["N", 1.0, 0.3333, 0.3228], ["H", 0.3333, 1.0, 0.3035], ["H", 0.1667, 0.1667, 0.3035], ["H", 0.3333, 0.5, 0.3035], ["H", 0.5, 0.8333, 0.3035], ["H", 0.6667, 0.6667, 0.3035], ["H", 0.6667, 0.1667, 0.3035], ["H", 0.8333, 0.5, 0.3035], ["H", 0.0, 0.8333, 0.3035], ["H", 1.0, 0.3333, 0.3035], ["Ga", 0.0029, 0.5044, 0.9977], ["Ga", 0.1683, 0.8402, 0.0], ["Ga", 0.9961, 0.9985, 0.9984], ["Ga", 0.1666, 0.3276, 0.0072], ["Ga", 0.3285, 0.6579, 0.999], ["Ga", 0.3365, 0.1758, 0.9994], ["Ga", 0.5, 0.4992, 0.0077], ["Ga", 0.6567, 0.8268, 0.9966], ["Ga", 0.4996, 0.9988, 0.9995], ["Ga", 0.6675, 0.3278, 0.9993], ["Ga", 0.8345, 0.6637, 0.9977], ["Ga", 0.8318, 0.1642, 0.997], ["N", 0.1677, 0.6696, 0.0113], ["N", 0.3374, 0.008, 0.0119], ["N", 0.1636, 0.1604, 0.0135], ["N", 0.3319, 0.4959, 0.0145], ["N", 0.4944, 0.828, 0.0115], ["N", 0.5054, 0.3347, 0.0131], ["N", 0.6678, 0.6679, 0.0115], ["N", 0.8266, 0.9949, 0.0103], ["N", 0.6679, 0.1635, 0.0119], ["N", 0.8338, 0.4966, 0.0115], ["N", 0.9966, 0.8326, 0.0116], ["N", 0.0005, 0.3336, 0.011], ["Ga", 0.1664, 0.6672, 0.0484], ["Ga", 0.3344, 0.0008, 0.0487], ["Ga", 0.1659, 0.1632, 0.0501], ["Ga", 0.333, 0.5013, 0.0513], ["Ga", 0.4999, 0.8331, 0.0484], ["Ga", 0.501, 0.3311, 0.0501], ["Ga", 0.6704, 0.6705, 0.0492], ["Ga", 0.8321, 0.9993, 0.0477], ["Ga", 0.6668, 0.1658, 0.0486], ["Ga", 0.8334, 0.4999, 0.0483], ["Ga", 0.9994, 0.8333, 0.0485], ["Ga", 0.9969, 0.3334, 0.049], ["N", 0.0, 0.5, 0.0614], ["N", 0.1667, 0.8333, 0.0614], ["N", 0.0, 0.0, 0.0614], ["N", 0.1667, 0.3333, 0.0614], ["N", 0.3333, 0.6667, 0.0614], ["N", 0.3333, 0.1667, 0.0614], ["N", 0.5, 0.5, 0.0614], ["N", 0.6667, 0.8333, 0.0614], ["N", 0.5, 0.0, 0.0614], ["N", 0.6667, 0.3333, 0.0614], ["N", 0.8333, 0.6667, 0.0614], ["N", 0.8333, 0.1667, 0.0614], ["Ga", 0.0, 0.5, 0.0985], ["Ga", 0.1667, 0.8333, 0.0985], ["Ga", 0.0, 0.0, 0.0985], ["Ga", 0.1667, 0.3333, 0.0985], ["Ga", 0.3333, 0.6667, 0.0985], ["Ga", 0.3333, 0.1667, 0.0985], ["Ga", 0.5, 0.5, 0.0985], ["Ga", 0.6667, 0.8333, 0.0985], ["Ga", 0.5, 0.0, 0.0985], ["Ga", 0.6667, 0.3333, 0.0985], ["Ga", 0.8333, 0.6667, 0.0985], ["Ga", 0.8333, 0.1667, 0.0985], ["N", 0.1667, 0.6667, 0.1106], ["N", 0.3333, 1.0, 0.1106], ["N", 0.1667, 0.1667, 0.1106], ["N", 0.3333, 0.5, 0.1106], ["N", 0.5, 0.8333, 0.1106], ["N", 0.5, 0.3333, 0.1106], ["N", 0.6667, 0.6667, 0.1106], ["N", 0.8333, 1.0, 0.1106], ["N", 0.6667, 0.1667, 0.1106], ["N", 0.8333, 0.5, 0.1106], ["N", 0.0, 0.8333, 0.1106], ["N", 1.0, 0.3333, 0.1106], ["Ga", 0.1667, 0.6667, 0.1477], ["Ga", 0.3333, 1.0, 0.1477], ["Ga", 0.1667, 0.1667, 0.1477], ["Ga", 0.3333, 0.5, 0.1477], ["Ga", 0.5, 0.8333, 0.1477], ["Ga", 0.5, 0.3333, 0.1477], ["Ga", 0.6667, 0.6667, 0.1477], ["Ga", 0.8333, 1.0, 0.1477], ["Ga", 0.6667, 0.1667, 0.1477], ["Ga", 0.8333, 0.5, 0.1477], ["Ga", 0.0, 0.8333, 0.1477], ["Ga", 1.0, 0.3333, 0.1477], ["N", 0.0, 0.5, 0.1598], ["N", 0.1667, 0.8333, 0.1598], ["N", 0.0, 0.0, 0.1598], ["N", 0.1667, 0.3333, 0.1598], ["N", 0.3333, 0.6667, 0.1598], ["N", 0.3333, 0.1667, 0.1598], ["N", 0.5, 0.5, 0.1598], ["N", 0.6667, 0.8333, 0.1598], ["N", 0.5, 0.0, 0.1598], ["N", 0.6667, 0.3333, 0.1598], ["N", 0.8333, 0.6667, 0.1598], ["N", 0.8333, 0.1667, 0.1598], ["Ga", 0.0, 0.5, 0.1969], ["Ga", 0.1667, 0.8333, 0.1969], ["Ga", 0.0, 0.0, 0.1969], ["Ga", 0.1667, 0.3333, 0.1969], ["Ga", 0.3333, 0.6667, 0.1969], ["Ga", 0.3333, 0.1667, 0.1969], ["Ga", 0.5, 0.5, 0.1969], ["Ga", 0.6667, 0.8333, 0.1969], ["Ga", 0.5, 0.0, 0.1969], ["Ga", 0.6667, 0.3333, 0.1969], ["Ga", 0.8333, 0.6667, 0.1969], ["Ga", 0.8333, 0.1667, 0.1969], ["N", 0.1667, 0.6667, 0.2091], ["N", 0.3333, 1.0, 0.2091], ["N", 0.1667, 0.1667, 0.2091], ["N", 0.3333, 0.5, 0.2091], ["N", 0.5, 0.8333, 0.2091], ["N", 0.5, 0.3333, 0.2091], ["N", 0.6667, 0.6667, 0.2091], ["N", 0.8333, 1.0, 0.2091], ["N", 0.6667, 0.1667, 0.2091], ["N", 0.8333, 0.5, 0.2091], ["N", 0.0, 0.8333, 0.2091], ["N", 1.0, 0.3333, 0.2091], ["H", 0.3333, 1.0, 0.2284], ["H", 0.1667, 0.1667, 0.2284], ["H", 0.3333, 0.5, 0.2284], ["H", 0.5, 0.8333, 0.2284], ["H", 0.6667, 0.6667, 0.2284], ["H", 0.6667, 0.1667, 0.2284], ["H", 0.8333, 0.5, 0.2284], ["H", 0.0, 0.8333, 0.2284], ["H", 1.0, 0.3333, 0.2284], ["O", 0.4159, 0.5207, 0.6574], ["O", 0.4537, 0.8364, 0.6662], ["Ba", 0.4839, 0.2085, 0.6008], ["Zn", 0.0245, 0.9299, 0.7813], ["Ba", 0.4131, 0.9568, 0.8865], ["Ba", 0.8229, 0.3404, 0.885], ["O", 0.5402, 0.5213, 0.8495], ["O", 0.2029, 0.7856, 0.714], ["O", 0.3732, 0.0425, 0.6383], ["O", 0.9261, 0.3502, 0.6171], ["Ba", 0.6902, 0.8607, 0.7124], ["Zn", 0.6501, 0.9244, 0.6535], ["O", 0.6528, 0.3069, 0.6965], ["Ba", 0.8156, 0.9745, 0.9332], ["Zn", 0.19, 0.0268, 0.6343], ["O", 0.3287, 0.7909, 0.9251], ["Ba", 0.3116, 0.4918, 0.8726], ["Zn", 0.0227, 0.1846, 0.8767], ["O", 0.9579, 0.8954, 0.7159], ["Ba", 0.1271, 0.3707, 0.9421], ["Zn", 0.5081, 0.9061, 0.7882], ["Zn", 0.1661, 0.4939, 0.5749], ["Zn", 0.4219, 0.9026, 0.6322], ["O", 0.5919, 0.0945, 0.7962], ["O", 0.2082, 0.2615, 0.7106], ["Zn", 0.0256, 0.7724, 0.7293], ["O", 0.4121, 0.3173, 0.7967], ["O", 0.9409, 0.5818, 0.6644], ["O", 0.2191, 0.0606, 0.7735], ["Ba", 0.0501, 0.6224, 0.6208], ["Ba", 0.7487, 0.2632, 0.6506], ["Zn", 0.0204, 0.845, 0.5824], ["O", 0.3185, 0.8781, 0.8369], ["Zn", 0.7906, 0.5974, 0.7696], ["O", 0.6255, 0.4922, 0.618], ["Zn", 0.8545, 0.3307, 0.5837], ["Zn", 0.3541, 0.6414, 0.6723], ["Ba", 0.748, 0.8015, 0.8371], ["Zn", 0.8264, 0.4823, 0.8199], ["Zn", 0.637, 0.0028, 0.5824], ["O", 0.1653, 0.8248, 0.5663], ["Ba", 0.2487, 0.1064, 0.8303], ["O", 0.544, 0.7839, 0.8096], ["Ba", 0.5039, 0.6651, 0.6036], ["O", 0.0135, 0.0372, 0.9643], ["O", 0.973, 0.7532, 0.7661], ["Zn", 0.3418, 0.9464, 0.9449], ["O", 0.5527, 0.8383, 0.8676], ["O", 0.3342, 0.2411, 0.9676], ["O", 0.774, 0.1435, 0.8496], ["O", 0.98, 0.985, 0.8114], ["O", 0.6602, 0.3422, 0.838], ["Zn", 0.56, 0.4465, 0.8163], ["O", 0.8428, 0.6842, 0.5683], ["Zn", 0.081, 0.6223, 0.6917], ["Zn", 0.718, 0.0106, 0.8777], ["Ba", 0.4929, 0.1701, 0.762], ["O", 0.0214, 0.0088, 0.5671], ["Zn", 0.7276, 0.5304, 0.5882], ["O", 0.6503, 0.3092, 0.9643], ["Zn", 0.447, 0.7703, 0.949], ["O", 0.1696, 0.5158, 0.6836], ["Ba", 0.9865, 0.2445, 0.8133], ["O", 0.7482, 0.5899, 0.8058], ["O", 0.6232, 0.7935, 0.9622], ["O", 0.3501, 0.2058, 0.565], ["O", 0.0069, 0.5097, 0.9629], ["O", 0.1772, 0.8834, 0.9665], ["Ba", 0.4746, 0.4473, 0.7091], ["O", 0.1527, 0.0509, 0.6707], ["O", 0.4507, 0.6612, 0.727], ["Zn", 0.1006, 0.0715, 0.7063], ["O", 0.3239, 0.5971, 0.9668], ["O", 0.7058, 0.8, 0.6391], ["O", 0.3512, 0.3806, 0.912], ["O", 0.8838, 0.999, 0.8848], ["Ba", 0.4282, 0.583, 0.7751], ["Zn", 0.5322, 0.3627, 0.8625], ["Zn", 0.7737, 0.3994, 0.7323], ["O", 0.0043, 0.502, 0.5673], ["Zn", 0.6123, 0.5909, 0.6498], ["O", 0.6945, 0.3592, 0.5693], ["O", 0.3517, 0.7764, 0.7694], ["O", 0.6716, 0.1004, 0.9103], ["Zn", 0.3246, 0.2051, 0.9047], ["O", 0.3371, 0.6564, 0.5652], ["Zn", 0.1887, 0.0686, 0.9527], ["Ba", 0.0875, 0.3908, 0.7298], ["O", 0.6281, 0.0155, 0.6198], ["O", 0.8225, 0.6402, 0.9638], ["Zn", 0.6915, 0.148, 0.7091], ["Zn", 0.2367, 0.2363, 0.7757], ["Zn", 0.3216, 0.8175, 0.5799], ["O", 0.4768, 0.9971, 0.5674], ["Zn", 0.4632, 0.8368, 0.8366], ["O", 0.6887, 0.613, 0.684], ["Ba", 0.3681, 0.0062, 0.6875], ["Zn", 0.7867, 0.5109, 0.6889], ["Zn", 0.8234, 0.4595, 0.9512], ["O", 0.5055, 0.9922, 0.9644], ["O", 0.2558, 0.0285, 0.9213], ["O", 0.9919, 0.487, 0.8187], ["Zn", 0.1872, 0.1836, 0.5814], ["O", 0.0295, 0.8565, 0.6188], ["O", 0.7498, 0.0714, 0.6792], ["O", 0.7961, 0.4978, 0.9169], ["O", 0.1539, 0.2592, 0.8498], ["Ba", 0.9225, 0.8137, 0.6648], ["O", 0.1702, 0.334, 0.566], ["O", 0.05, 0.3445, 0.897], ["Zn", 0.3733, 0.7942, 0.7317], ["O", 0.8243, 0.2599, 0.7348], ["O", 0.1793, 0.3653, 0.7745], ["O", 0.3125, 0.7372, 0.6129], ["Ba", 0.1751, 0.3038, 0.6586], ["O", 0.5259, 0.9915, 0.725], ["O", 0.9266, 0.5713, 0.7182], ["O", 0.4143, 0.188, 0.8748], ["O", 0.8149, 0.1556, 0.5682], ["O", 0.652, 0.4512, 0.7504], ["O", 0.1742, 0.1761, 0.6172], ["Ba", 0.1519, 0.7265, 0.7993], ["Zn", 0.665, 0.1531, 0.9459], ["Ba", 0.0383, 0.7213, 0.9303], ["O", 0.6627, 0.8479, 0.5701], ["Ba", 0.5623, 0.48, 0.9418], ["O", 0.8359, 0.1761, 0.9625], ["Zn", 0.6513, 0.1672, 0.8284], ["Ba", 0.8904, 0.0226, 0.6064]]}, "definitions": "The barrier for holes is the channel's valence edge less the insulator's, and that for electrons is the insulator's conduction edge less the channel's. By our own rule, the glass's valence edge passes over one filled level for every 20 anions, which in oxides usually puts it 0.2 to 0.7 eV under the highest, and with nitrogen can put it further. Its conduction edge passes over up to as many empty levels that are spread over fewer than ten atoms.", "run_times": ["r²SCAN and HSE06 on the channel's crystal (4 atoms): 11 s on 16 vCPUs (Intel Xeon).", "melt, quench and vibrations of the glass with PET-MAD, 6 runs (114 atoms): 1,185 to 1,468 s each on 4 vCPUs (AMD EPYC, Intel Xeon).", "r²SCAN relaxation of the glass in the DFT code, 6 runs (114 atoms): 325 to 1,140 s each on 16 vCPUs (Intel Xeon).", "levels of the glass in the DFT code, once with HSE06 and twice with dielectric-dependent PBE0, 6 runs (114 atoms): 638 to 1,813 s each on 16 vCPUs (Intel Xeon).", "melt and quench of the insulator on the channel with PET-MAD, 10 runs (297 atoms): 669 to 1,508 s each on 16 vCPUs (AMD EPYC, Intel Xeon).", "r²SCAN relaxation of the stack in the DFT code, 10 runs (387 atoms): 534 to 1,315 s each on 16 vCPUs (Intel Xeon)."]}